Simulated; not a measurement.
{"step": "CO2* → CO* + O*", "face": "CoAl(110)", "about": "Part of a network of reactions for the thermal atomic layer deposition of CoAl on itself. The slab was cut from the crystal at rev-vdW-DF2's lattice (a = 2.839 Å), and is 6.2 Å thick, with its lowest 50% of atoms held and Al and Co outermost. It's the face that NiAl and RhAl have lowest in rev-vdW-DF2, and its surface energy is 5% above that of CoAl's own lowest, (210), at the middle of the film's range of chemical potentials. In rev-vdW-DF2's tests of this slab with Cl, CO and an adatom, a finer k-mesh than the energies' moved an energy of adsorption by up to 0.02 eV (0.8%), a wider cell (where the site was the same) by 0.006 eV (0.3%), and more held layers by 0.04 eV (1.9%), where the percentages are of those energies' mean size. The clean slab has no moment in rev-vdW-DF2, but r²SCAN+rVV10 has a magnetic state that is 41 meV an atom lower, which isn't used.", "method": "Plane-wave PAW DFT in our DFT code. rev-vdW-DF2 made the structures and vibrations, from starts that learned potentials proposed, and r²SCAN+rVV10, optB88-vdW and RPBE are single points on those structures. optB88-vdW is close kin to rev-vdW-DF2, so their agreement shows little, and RPBE has no dispersion, so it binds large fragments too weakly. A star marks what is adsorbed. Each fragment is alone in its cell on a clean face, where a film that grows is crowded and rough. Energies are electronic, with no zero-point energy unless they say so. The slab is Al32Co32, with its lowest 32 atoms held, in a cell of 0.91 nm² by 22.5 Å, with a dipole correction. Its k-mesh is 2×2 shifted for structures and 3×3 shifted for energies, which are extrapolated from a Gaussian smearing of 0.2 eV. Each energy had a search for lower electronic states. rev-vdW-DF2's also tested for a magnet, and the other methods have spin only where it found one. Wavenumbers are with the slab held still, so by the reduced mass the stretch of a bond to one of its atoms is too low, by up to about half where that atom is much the lighter. Reactants and products are each at their lowest found, and apart, from runs that aren't among those timed here. Free molecules and solids were relaxed in rev-vdW-DF2 too, in cells and meshes of their own, and each method has one cutoff for them and the slab. Atoms count as bonded within 1.22 times the sum of their covalent radii plus 0.1 Å, and hollows of different stacking aren't told apart.", "search": "The learned potential PET-MAD began 18 scans and 40 guesses with the bonds half made, and refined the lowest, which it also tried at 24 other places. Another learned potential climbed from 32 copies of the lowest tops. DFT tried 1 of the lowest paths, and a lower one may exist. Moves between sites and conformers are taken to be faster than the step. One calculator jumped between all these structures, which is the likely cause of any warning on its trajectory's energy.", "known_errors": ["Against 15 barriers of small molecules on Ru, Rh, Ir and NiAl, derived from measurements (three are those of functionals that match molecular beams, one of them RPBE), the mean absolute error was 0.41 eV (46% of the mean size) in rev-vdW-DF2, 0.50 (55%) in r²SCAN+rVV10, 0.35 (39%) in optB88-vdW and 0.16 (18%) in RPBE. On average rev-vdW-DF2 put the 7 from the gas 0.56 eV (77%) too low, the 5 splittings on the surface 0.29 eV (31%) too low and the 3 recombinations 0.28 eV (22%) too high. In rev-vdW-DF2, 29 differences between them of over 0.2 eV (0.87 on average) were 58% off, and 86% had the right sign. So rev-vdW-DF2 missed our pass mark (0.2 eV and 25%, with differences under 50% off and 85% right in sign). RPBE met it. Trends between faces are barely tested. No measured case had a halogen, a precursor or a large ligand, or was on Mo or a silicide.", "A random 162 steps were searched again on PET-MAD alone, about three times as hard and from another seed. In rev-vdW-DF2 its top was over 0.1 eV lower (about 14% of a typical barrier) in 24, and that much higher in 11. Only 10 of the lower ones were converged saddles that lead to the products, and those were at most 0.5 eV lower.", "As a test of the program alone, VASP made r²SCAN+rVV10 single points on the same structures for 1099 steps of smaller fragments without spin. Its barriers differed from our DFT code's by a mean 0.004 eV (0.6% of their mean size), and by at most 0.03."], "outcome": "The top is a saddle that was converged on DFT's forces, with a negative curvature along its mode. DFT relaxations from its two sides gave the structures before and after it. Those could stop at 0.05 eV/Å, so either may be a shelf and no true minimum.", "top_above_the_reactants_eV": {"rev-vdW-DF2": 0.24, "r²SCAN+rVV10": 0.23, "optB88-vdW": 0.22, "RPBE": 0.14, "range": "0.10 eV, 48% of their mean size (0.02 eV without RPBE)"}, "top_above_the_free_molecule_eV": {"rev-vdW-DF2": -0.66, "r²SCAN+rVV10": -0.79, "optB88-vdW": -0.7, "RPBE": 0.16, "range": "0.95 eV, 165% of their mean size (0.13 eV without RPBE)", "signs": "differ, but only by RPBE's"}, "reaction_energy_eV": {"rev-vdW-DF2": -1.4, "r²SCAN+rVV10": -1.6, "optB88-vdW": -1.48, "RPBE": -1.52, "range": "0.20 eV, 13% of their mean size (0.20 eV without RPBE)", "signs": "agree"}, "rates": {"about": "By transition-state theory, at kT/h over the highest in free energy of the top and the two sides, with no tunnelling, diffusion or count of equivalent paths. Where two fragments meet, a constant is per site, and is to be multiplied by both coverages. The adsorbate's atoms vibrate harmonically on a rigid slab, with imaginary modes and those under 50 cm⁻¹ raised to that, which understates the entropy of what is loosely bound.", "°C": [200, 300, 400], "forward": {"rev-vdW-DF2_zero_point_change_to_the_top_eV": -0.03, "rev-vdW-DF2_prefactor_over_the_top_at_300_°C_per_s": "2.4e+13", "log10_rate_constant_per_s": {"rev-vdW-DF2": [11.2, 11.6, 11.9], "r²SCAN+rVV10": [11.2, 11.7, 12.0], "optB88-vdW": [11.4, 11.8, 12.1], "RPBE": [12.1, 12.4, 12.6], "range": [0.9, 0.8, 0.7], "range_without_RPBE": [0.2, 0.2, 0.2]}}, "backward": {"rev-vdW-DF2_zero_point_change_to_the_top_eV": -0.03, "rev-vdW-DF2_prefactor_over_the_top_at_300_°C_per_s": "4.5e+12", "log10_rate_constant_per_s": {"rev-vdW-DF2": [-4.5, -1.5, 0.6], "r²SCAN+rVV10": [-6.5, -3.1, -0.8], "optB88-vdW": [-5.1, -2.0, 0.2], "RPBE": [-4.8, -1.7, 0.4], "range": [2.0, 1.6, 1.4], "range_without_RPBE": [2.0, 1.6, 1.4]}}, "from_the_gas": {"about": "Of an ideal gas that is trapped at every collision, and then either leaves or takes this step, on 15 sites a nm².", "collisions_per_site_and_s_at_10_Pa": [12000.0, 11000.0, 10000.0], "log10_chance_per_collision": {"rev-vdW-DF2": [0.0, 0.0, 0.0], "r²SCAN+rVV10": [0.0, 0.0, 0.0], "optB88-vdW": [0.0, 0.0, 0.0], "RPBE": [-4.5, -4.2, -4.0], "range": [4.5, 4.2, 4.0], "range_without_RPBE": [0.0, 0.0, 0.0]}}}, "in_rev-vdW-DF2": {"apart": {"CO2*": "O to 1 Al and 1 Co; C to 2 Al and 2 Co; O to 1 Al", "CO*": "C to 1 Co", "O*": "O to 2 Al and 1 Co"}, "along_the_path": {"before": {"eV_against_the_top_on_the_structures_mesh": -0.03, "parting_O1–C2_Å": 1.46, "bonded": "O to 1 Al and 1 Co; C to 1 Co"}, "top": {"eV_against_the_top_on_the_structures_mesh": 0.0, "parting_O1–C2_Å": 1.64, "bonded": "O to 1 Al and 1 Co; C to 1 Co"}, "after": {"eV_against_the_top_on_the_structures_mesh": -1.68, "parting_O1–C2_Å": 3.24, "bonded": "O to 2 Al and 1 Co; C to 1 Co"}}, "at_the_top": {"bonds_to_the_slab_Å": {"O1–Al(s)": [1.82], "O1–Co(s)": [1.96], "C2–Co(s)": [1.86]}, "own_bonds_Å": {"O1–C2": 1.64, "C2–O3": 1.18}, "bader_charge_e": -1.25, "bader_charges_e": {"O1": -1.14, "C2": 1.02, "O3": -1.12}, "work_function_eV": {"clean": 5.0, "with_it": 5.63}, "d_band_centre_of_the_bonded_atoms_when_clean_eV": -0.72, "largest_move_of_a_slab_atom_Å": 0.19, "wavenumbers_cm-1": "312i 66 121 267 345 409 479 650 1812", "structure_Å": "O1 0.00 0.00 1.32; C2 -1.46 -0.67 1.64; O3 -1.75 -0.73 2.78; Al(s) 0.75 -1.11 0.08; Co(s) -0.33 1.27 -0.14; Co(s) -1.92 -0.97 -0.13"}}, "notes": ["No barrier was sought between the gas and its adsorbed state."], "run_times": ["a search for a fragment's poses with the learned potential PET-MAD (67 atoms): 653 s on 16 vCPUs (AMD EPYC).", "a search for a step's saddles with the learned potential PET-MAD (67 atoms): 760 s on 16 vCPUs (AMD EPYC).", "rev-vdW-DF2 search for a saddle and its ends in our DFT code, with the learned potential PET-MAD choosing the steps (67 atoms): 429 s on 16 vCPUs (AMD EPYC).", "rev-vdW-DF2 relaxation of a slab in our DFT code (64 atoms): 17 s on 16 vCPUs (AMD EPYC).", "rev-vdW-DF2 single point on a slab in our DFT code, with a search for lower electronic states, 3 runs (64 to 67 atoms): 11 to 602 s each on 16 vCPUs (AMD EPYC).", "r²SCAN+rVV10 single point on a slab in our DFT code, with a search for lower electronic states, 2 runs (64 to 67 atoms): 62 to 98 s each on 16 vCPUs (AMD EPYC).", "optB88-vdW single point on a slab in our DFT code, with a search for lower electronic states, 2 runs (64 to 67 atoms): 23 to 46 s each on 16 vCPUs (AMD EPYC).", "RPBE single point on a slab in our DFT code, with a search for lower electronic states, 2 runs (64 to 67 atoms): 15 to 19 s each on 16 vCPUs (AMD EPYC).", "searches for saddles and their ends with a learned potential, and not DFT (67 atoms): 25 s on one shared H100.", "rev-vdW-DF2 force constants of an adsorbate by finite differences in our DFT code (67 atoms): 237 s on 16 vCPUs (AMD EPYC)."]}